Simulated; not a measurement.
{"formula": "CaFeSn2O6", "space_group": "P4_2/nmc", "property": "Mössbauer parameters", "of": {"nucleus": "119Sn"}, "method": {"name": "r²SCAN", "program": "dft", "known_error": "In our tests its isomer shifts missed 27 measured ones by 0.12 mm/s on average, and its splittings were typically a quarter off, and too large for tin(II)."}, "notes": ["The parameters are for atoms at rest. Velocities are for the γ ray of 23.87 keV. They are calculated without the U, on the structure and in the magnetic order that r²SCAN+U gave. The splitting has the sign of eQVzz, for the excited level's tabulated quadrupole moment Q of −132 mb (Stone, IAEA, INDC(NDS)-0833, 2021).", "The hyperfine field rests on the calculated magnetic order, leaves out its orbital and dipolar parts, and isn't given as a value. At Sb in Pd₂MnSb it was 15% too large (Phys. Rev. C 13, OSTI 7362589).", "The isomer shift is against CaSnO₃ or SnO₂, from the density at the nucleus by a straight line that is fitted to the measured shifts of 27 sites. How well it ranks similar crystals hasn't been tested.", "Spin–orbit coupling is left out, which can move the gradients at and beside Sn. In our tests it moved some heavy elements' by next to nothing, and Bi's in Bi₂Se₃ by over half.", "The gradients are those of the magnetic state, whose order, uneven filling of the orbitals or slight distortion can give a site a gradient or an asymmetry that the structure's symmetry forbids.", "The remaining notes are on the crystal's structure and ground state.", "In our tests on oxides, the gap in r²SCAN with a U missed measured ones by 0.5 eV on average, and was about as often too wide as too narrow.", "r²SCAN+U can choose the wrong magnetic order, or give one to a crystal that really has none."], "caution": "Some of these results are doubtful; see the notes after them.", "structure": {"origin_choice": 2, "cell": {"a": 7.767, "c": 7.843}, "sites": [["Ca", "4d", 0.25, 0.25, 0.2203], ["Fe", "2a", 0.75, 0.25, 0.75], ["Fe", "2b", 0.75, 0.25, 0.25], ["Sn", "8e", 0, 0, 0], ["O", "8f", 0.0635, 0.9365, 0.25], ["O", "8g", 0.25, 0.0679, 0.9602], ["O", "8g", 0.25, 0.5454, 0.5844]], "relaxed_in": "r²SCAN+U (U = 2.5 eV on Fe)", "starting_structure": "a calculated one from the Open Quantum Materials Database"}, "values": {"sites": {"Sn": {"isomer_shift_mm_per_s": 0.1, "quadrupole_splitting_mm_per_s": 0.42, "Vzz_1e21_V_per_m2": -4.85, "asymmetry": 0.49, "Vzz_axis": "at 14° to its shortest bond (to O)", "contact_hyperfine_field_T": null}}}, "ground_state": {"method": "r²SCAN+U", "program": "dft", "energy_above_hull_meV_per_atom": 6, "magnetic_order": "ferromagnetic", "kind_of_order_is_decided_in_this_method": false}, "notes_on_the_results": {"notes": ["At Sn the calculation gives a contact hyperfine field of +8.7 T, counted as positive along the crystal's net spin moment.", "By Löwdin's projections, Sn's valence shell holds 0.81 s and 1.52 p electrons, of which the p orbital along the axis of Vzz holds 0.51 electrons, and the two across it 0.50 each on average. These counts move charge from anions to cations, so they compare only between sites with like neighbours, and to about 0.03 electron. In our tests an imbalance of under 0.2 electron followed the gradient poorly. In a few test crystals an s electron was worth about +3.6 mm/s of shift, and a p electron −0.4.", "By the DFT code in r²SCAN the crystal is a metal, with moments of up to 3.42 μB, so these values are of another state than the DFT code's in r²SCAN+U.", "The remaining notes are on the crystal's structure and ground state.", "The lowest calculated mixture of competing phases rests on the fitted energy of Fe, with which that metal's compounds are usually off by 0.1 eV for each of its atoms, and seldom by over 0.3. Alloys and other metal-rich compounds of Fe are left out in r²SCAN+U, and one of them might lower the mixture.", "The magnetic order is undecided, since the lowest states are too close to rank with confidence.", "The gap depends on the order: in r²SCAN+U and on the same k-points, another state, with opposed spins and no net moment, has a gap that is 0.09 eV wider.", "The electrons with a U may settle in several states, and this is the lowest that a search found in this cell."]}, "run_times": {"this_property": ["r²SCAN single point (40 atoms, 3×3×3 k-mesh, spin-polarised): 89 s on 4 vCPUs (AMD EPYC).", "r²SCAN single point, 2 runs (40 atoms, 200 k-points, spin-polarised): 75 to 91 s each on 16 vCPUs (AMD EPYC).", "r²SCAN single point with electric field gradients, 2 runs (40 atoms, spin-polarised): 54 s (108 k-points) and 93 s (250 k-points) on 16 vCPUs (AMD EPYC).", "Together these used 89 vCPU-minutes."]}}